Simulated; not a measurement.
{"material": "amorphous Co₆₁B₂₀P₁₉", "nominal_atomic_percent": {"B": 20.0, "Co": 61.0, "P": 19.0}, "how_its_cells_were_made": "The learned potential PET-OMat-S 1.0 cooled 4 melts of about 100 atoms (starting temperature 2400 to 2500 K) at 67 to 69 K/ps, with its pressure corrected to DFT's, to 45% of their starting temperature, and then to 300 K in a few ps. VASP, in r²SCAN at one k-point, with collinear spin from a ferromagnetic start, then relaxed each glass's atoms and volume at 0 K. So fast a quench leaves more disorder than a real glass has, and the composition may really crystallise or unmix.", "cell": "Number 4 of 4. One cell's values scatter about the glass's.", "atoms_in_the_cell": {"B": 20, "Co": 61, "P": 19}, "structure": {"method": "A learned potential's quench, relaxed in r²SCAN by VASP.", "cubic_cell_side_angstrom": 9.923, "positions_angstrom": {"B": [[2.15, 9.32, 0.74], [5.56, 8.93, 2.01], [4.83, 2.05, 7.21], [0.56, 3.19, 1.64], [0.89, 2.02, 0.27], [5.49, 6.13, 3.2], [7.5, 2.82, 2.25], [9.56, 5.76, 3.0], [8.02, 4.23, 3.57], [2.01, 3.48, 2.72], [6.17, 2.84, 8.01], [3.03, 0.48, 3.37], [2.58, 6.56, 2.89], [0.73, 8.21, 1.01], [2.89, 7.58, 4.45], [0.95, 7.0, 2.37], [2.52, 1.59, 4.6], [4.5, 8.16, 4.82], [7.58, 7.66, 1.27], [4.5, 8.05, 0.85]], "Co": [[9.24, 5.48, 7.61], [7.65, 6.92, 9.26], [8.47, 9.6, 5.35], [7.2, 6.83, 6.79], [0.22, 3.86, 3.61], [6.67, 1.49, 6.52], [1.29, 6.36, 4.38], [6.44, 5.22, 4.76], [8.87, 5.61, 5.0], [3.66, 2.35, 2.84], [2.5, 1.04, 9.59], [0.28, 3.81, 9.52], [2.86, 2.13, 6.89], [4.97, 9.7, 3.72], [7.58, 6.41, 2.95], [4.24, 7.56, 2.84], [8.57, 1.55, 3.52], [6.23, 4.45, 2.28], [7.77, 9.38, 7.91], [9.28, 6.72, 1.24], [8.99, 1.77, 1.12], [2.51, 3.17, 0.8], [0.73, 6.26, 9.36], [4.92, 3.83, 6.27], [6.82, 3.04, 0.21], [6.34, 4.83, 8.32], [6.17, 8.87, 5.73], [5.88, 6.71, 1.28], [7.4, 9.09, 2.94], [3.85, 0.04, 1.58], [0.76, 0.33, 6.5], [3.95, 7.64, 6.7], [4.0, 5.92, 4.73], [9.8, 1.02, 8.8], [1.19, 8.76, 8.95], [0.81, 0.39, 4.11], [6.24, 1.12, 1.69], [4.36, 3.2, 8.89], [6.3, 8.89, 0.18], [1.29, 5.15, 1.76], [9.5, 7.97, 3.57], [2.89, 9.49, 5.17], [1.91, 8.73, 2.69], [8.18, 3.15, 7.98], [2.46, 3.62, 4.87], [8.51, 3.06, 5.41], [1.5, 1.32, 2.03], [4.94, 6.75, 8.94], [5.63, 1.05, 8.95], [2.58, 7.26, 0.87], [3.75, 8.87, 9.08], [3.72, 4.98, 2.28], [8.73, 4.26, 1.65], [1.14, 7.08, 6.92], [6.51, 2.79, 4.02], [2.98, 5.19, 9.64], [2.89, 5.15, 7.02], [4.47, 0.15, 6.92], [0.56, 3.16, 7.06], [8.89, 9.0, 0.39], [4.51, 1.73, 5.07]], "P": [[7.63, 0.81, 9.7], [4.69, 3.92, 4.01], [8.25, 4.87, 9.59], [2.7, 6.98, 8.47], [2.48, 0.1, 7.64], [0.65, 2.25, 5.05], [8.8, 1.28, 6.93], [4.38, 1.93, 0.73], [7.62, 7.54, 4.76], [0.92, 8.44, 5.23], [0.88, 5.08, 6.03], [2.21, 3.52, 8.47], [9.27, 7.78, 8.04], [9.49, 9.88, 2.35], [5.09, 4.87, 0.33], [6.71, 0.74, 4.44], [5.74, 8.59, 7.93], [5.18, 5.9, 6.71], [7.54, 4.62, 6.52]]}}, "density": {"method": "The volume that VASP's r²SCAN gave after the learned potential's quench.", "known_error": "Against 31 measured amorphous metals it was 3% high on average, and its root-mean-square error in a change was 9%.", "g_per_cm3": 7.48}}